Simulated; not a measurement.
{"formula": "Al2CO", "space_group": "P-4m2", "property": "band gap under pressure", "method": {"name": "r²SCAN, from cells of slightly less and more volume with the shape and atoms relaxed, at 0 K", "program": "dft", "known_error": "In our tests of r²SCAN on nine mostly stiff crystals without moments, the gap's dE/d ln V was on average 1.0 eV from the measured one and its dE/dP 7 meV per GPa, though a soft crystal's error per GPa can be many times that."}, "notes": ["The remaining notes are on the crystal's structure and ground state.", "The gap in r²SCAN is typically 20 to 30% too narrow, by our tests."], "structure": {"cell": {"a": 3.274, "c": 4.141}, "sites": [["Al", "2g", 0, 0.5, 0.2393], ["C", "1a", 0, 0, 0], ["O", "1c", 0.5, 0.5, 0.5]], "relaxed_in": "r²SCAN", "starting_structure": "a calculated one from the Open Quantum Materials Database"}, "values": {"gap_slope_with_pressure_meV_per_GPa": 11.6, "gap_slope_with_log_volume_eV": -1.84, "least_direct_gap_slope_with_log_volume_eV": -1.6, "hydrostatic_bulk_modulus_GPa": 159}, "ground_state": {"method": "r²SCAN", "program": "dft", "energy_above_hull_meV_per_atom": 100, "band_gap_eV": 1.42, "magnetic_order": "none"}, "notes_on_the_results": {"notes": ["With 2% less and more volume (steps of 0.02 in ln V), and the shape and atoms relaxed, the pressure changes by +3.28 and −3.07 GPa, which is a bulk modulus of 159 GPa. Each 1% of volume changes a by 0.19% and c by 0.62%.", "The r²SCAN gap changes by +36 meV when squeezed and by −38 meV when stretched, so dE/d ln V is −1.84 eV and dE/dP is 11.6 meV per GPa.", "The least direct gap changes by +31 meV when squeezed and by −33 meV when stretched, so its dE/d ln V is −1.60 eV and its dE/dP is 10.1 meV per GPa.", "The remaining notes are on the crystal's structure and ground state.", "Another structure of this formula, one from the Materials Project in space group Pna2_1, lies 19 meV per atom below the crystal."]}, "run_times": {"this_property": ["r²SCAN relaxation in a fixed cell, 7 runs (4 atoms, 768 k-points): from 8 s (1 step) to 11 s (3 steps) on 4 vCPUs (AMD EPYC), summing to 62 s.", "r²SCAN single point with band energies, 3 runs (4 atoms, 192 k-points, bands at 66 k-points): 5 to 6 s each on 4 vCPUs (AMD EPYC), summing to 17 s.", "Together these used 5.3 vCPU-minutes."]}}